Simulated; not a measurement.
{"formula": "CeCoGe3", "space_group": "I4mm", "property": "magnetic moments under pressure", "method": {"name": "r²SCAN, from cells of slightly less and more volume with the shape and atoms relaxed, at 0 K", "program": "dft", "known_error": "In our tests of r²SCAN on three strongly magnetic metals, the net moment's fall with pressure was within 12% of the measured one in two of them, but three times too small in YFe₂, and in 29 crystals whose d ln m/d ln V was 1 or more, another meta-GGA found no magnetic order in half, and typically differed by a factor of two in the rest."}, "notes": ["The remaining notes are on the crystal's structure and ground state.", "r²SCAN leaves the 4f electron of trivalent Ce at the Fermi level, which can make an insulator a metal. A partly filled 4f shell has several states in r²SCAN, and a calculation can end in one that is up to 0.1 eV per atom above the lowest.", "r²SCAN can give a metal moments that are too large, or that the real one lacks, and can choose the wrong order."], "structure": {"cell": {"a": 4.298, "c": 9.782}, "sites": [["Ce", "2a", 0, 0, 0], ["Co", "2a", 0, 0, 0.333], ["Ge", "2a", 0, 0, 0.5658], ["Ge", "4b", 0, 0.5, 0.2401]], "relaxed_in": "r²SCAN", "starting_structure": "a measured one from the Crystallography Open Database"}, "values": {"log_moment_slope_with_log_volume": 1.09, "hydrostatic_bulk_modulus_GPa": 103}, "ground_state": {"method": "r²SCAN", "program": "dft", "energy_above_hull_meV_per_atom": 0, "magnetic_order": "antiferromagnetic"}, "notes_on_the_results": {"notes": ["With 2% less and more volume (steps of 0.02 in ln V), and the shape and atoms relaxed, in the same magnetic order, the pressure changes by +2.15 and −1.96 GPa, which is a bulk modulus of 103 GPa. Each 1% of volume changes a by 0.33% and c by 0.34%.", "The integral of the spin density's size, which is 0.22 μB per atom, changes by −2.21% when squeezed and by +2.14% when stretched, so d ln m/d ln V is 1.09."]}, "run_times": {"this_property": ["r²SCAN relaxation in a fixed cell, 6 runs (10 atoms, 540 k-points, spin-polarised): from 7.8 min (3 steps) to 18 min (4 steps) on 16 vCPUs (AMD EPYC), summing to 73 min.", "r²SCAN relaxation in a fixed cell (10 atoms, 540 k-points, spin-polarised, 2 steps): 9.6 min on 32 vCPUs (AMD EPYC).", "r²SCAN relaxation in a fixed cell, with its SCF unconverged (10 atoms, 540 k-points, spin-polarised): 6.8 min on 16 vCPUs (AMD EPYC).", "Together these used 26 vCPU-hours."]}}